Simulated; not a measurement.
{"series": "Core levels after adsorption of O3 on monoclinic HfO₂(001)", "what_changes": "how the surface is ended", "about": "These values are gathered from the members' own records, and the series may have further members that aren't given here. A pair of members is compared in the methods that have both. The methods disagree on it if two put it in opposite orders, each by more than any stated margin, and it's otherwise too close to tell if one is within that margin. Signs are counted likewise. A percentage is null where the mean size is within the margin. Agreement between methods doesn't show that they're right.", "quantities": [{"quantity": "O 1s binding energy from the clean face's vacuum level, in eV", "methods_and_checks": ["Plane-wave PAW DFT in VASP 6.6.1, as the difference of total energies with and without a core hole, corrected on a surface for the hole's periodic images. Each functional takes the same structure, which r²SCAN+rVV10 in our DFT code relaxed, mostly from a learned potential's proposal. Each element's binding energies are tied to one measured line, so the functionals' agreement on their size shows little, and it's their changes between members that test them. The runs have a frozen core, and on our test molecules r²SCAN's 2p shifts of Al, Si, P and S were on average 6 to 7% larger than all-electron PySCF's, by up to 0.6 eV, and some metals' were off by as large a share or more. A small shift whose initial- and final-state parts nearly cancel can be off by a larger one. A member with unlike atoms of an element gives the sort that its note names. Unless the quantity names an element, that atom can be of another element from one member to the next, as the one that binds comes first. Outside metals each face has its own zero, its vacuum level, so a change of binding energy between faces includes that of their potentials, and spectra wouldn't show it as it stands. Members can differ in their site and coverage, and their own records have the known errors."], "members": [{"member": "bare monoclinic HfO₂(001)", "note": "1s of O in O3, bonded to O, and to 2 Hf of the surface; its own record has a doubt; its sort is unchecked against measurements. Its energy was slow to settle, probably as electrons drifted into a level that the hole pulls down, so every functional's value may include some or all of that transfer.", "r²SCAN": 537.47, "HSE06": 537.63, "PBEsol": 537.48}, {"member": "aminated monoclinic HfO₂(001), with 3.8 bridging NH₂ and 3.8 bridging OH per nm²", "note": "1s of O in O3, bonded to O, and to Hf of the surface; its sort is unchecked against measurements", "r²SCAN": 535.81, "HSE06": 535.87, "PBEsol": 535.91}], "agreement": {"margin": 0.1, "all methods": {"on_each_member's_sign": {"agree": 2, "disagree": 0}, "on_each_pair's_order": {"agree": 1, "disagree": 0}}, "HSE06 against r²SCAN": {"on_each_member's_sign": {"agree": 2, "disagree": 0}, "on_each_pair's_order": {"agree": 1, "disagree": 0}, "mean_difference": 0.11, "mean_absolute_difference_as_percent_of_the_mean_size": 0.0, "mean_absolute_difference_in_changes_between_members_as_percent_of_their_mean_size": 6.0}, "PBEsol against r²SCAN": {"on_each_member's_sign": {"agree": 2, "disagree": 0}, "on_each_pair's_order": {"agree": 1, "disagree": 0}, "mean_difference": 0.055, "mean_absolute_difference_as_percent_of_the_mean_size": 0.0, "mean_absolute_difference_in_changes_between_members_as_percent_of_their_mean_size": 5.4}}}, {"quantity": "shift from free O3's O bonded to O, in eV", "methods_and_checks": ["Plane-wave PAW DFT in VASP 6.6.1, as the difference of total energies with and without a core hole, corrected on a surface for the hole's periodic images. Each functional takes the same structure, which r²SCAN+rVV10 in our DFT code relaxed, mostly from a learned potential's proposal. Each element's binding energies are tied to one measured line, so the functionals' agreement on their size shows little, and it's their changes between members that test them. The runs have a frozen core, and on our test molecules r²SCAN's 2p shifts of Al, Si, P and S were on average 6 to 7% larger than all-electron PySCF's, by up to 0.6 eV, and some metals' were off by as large a share or more. A small shift whose initial- and final-state parts nearly cancel can be off by a larger one. A member with unlike atoms of an element gives the sort that its note names. Unless the quantity names an element, that atom can be of another element from one member to the next, as the one that binds comes first. Outside metals each face has its own zero, its vacuum level, so a change of binding energy between faces includes that of their potentials, and spectra wouldn't show it as it stands. Members can differ in their site and coverage, and their own records have the known errors."], "members": [{"member": "bare monoclinic HfO₂(001)", "note": "1s of O in O3, bonded to O, and to 2 Hf of the surface; counted from free O3's O bonded to O; its own record has a doubt; its sort is unchecked against measurements. Its energy was slow to settle, probably as electrons drifted into a level that the hole pulls down, so every functional's value may include some or all of that transfer.", "r²SCAN": -4.28, "HSE06": -4.13, "PBEsol": -4.29}, {"member": "aminated monoclinic HfO₂(001), with 3.8 bridging NH₂ and 3.8 bridging OH per nm²", "note": "1s of O in O3, bonded to O, and to Hf of the surface; counted from free O3's O bonded to O; its sort is unchecked against measurements", "r²SCAN": -5.94, "HSE06": -5.89, "PBEsol": -5.87}], "agreement": {"margin": 0.1, "all methods": {"on_each_member's_sign": {"agree": 2, "disagree": 0}, "on_each_pair's_order": {"agree": 1, "disagree": 0}}, "HSE06 against r²SCAN": {"on_each_member's_sign": {"agree": 2, "disagree": 0}, "on_each_pair's_order": {"agree": 1, "disagree": 0}, "mean_difference": 0.1, "mean_absolute_difference_as_percent_of_the_mean_size": 2.0, "mean_absolute_difference_in_changes_between_members_as_percent_of_their_mean_size": 6.0}, "PBEsol against r²SCAN": {"on_each_member's_sign": {"agree": 2, "disagree": 0}, "on_each_pair's_order": {"agree": 1, "disagree": 0}, "mean_difference": 0.03, "mean_absolute_difference_as_percent_of_the_mean_size": 0.8, "mean_absolute_difference_in_changes_between_members_as_percent_of_their_mean_size": 4.8}}}, {"quantity": "shift from free O3's O bonded to 2 O, in eV", "methods_and_checks": ["Plane-wave PAW DFT in VASP 6.6.1, as the difference of total energies with and without a core hole, corrected on a surface for the hole's periodic images. Each functional takes the same structure, which r²SCAN+rVV10 in our DFT code relaxed, mostly from a learned potential's proposal. Each element's binding energies are tied to one measured line, so the functionals' agreement on their size shows little, and it's their changes between members that test them. The runs have a frozen core, and on our test molecules r²SCAN's 2p shifts of Al, Si, P and S were on average 6 to 7% larger than all-electron PySCF's, by up to 0.6 eV, and some metals' were off by as large a share or more. A small shift whose initial- and final-state parts nearly cancel can be off by a larger one. A member with unlike atoms of an element gives the sort that its note names. Unless the quantity names an element, that atom can be of another element from one member to the next, as the one that binds comes first. Outside metals each face has its own zero, its vacuum level, so a change of binding energy between faces includes that of their potentials, and spectra wouldn't show it as it stands. Members can differ in their site and coverage, and their own records have the known errors."], "members": [{"member": "bare monoclinic HfO₂(001)", "note": "1s of O in O3, bonded to 2 O; counted from free O3's O bonded to 2 O; its own record has a doubt; its sort is unchecked against measurements. Its energy was slow to settle, probably as electrons drifted into a level that the hole pulls down, so every functional's value may include some or all of that transfer.", "r²SCAN": -6.74, "HSE06": -6.71, "PBEsol": -6.71}, {"member": "aminated monoclinic HfO₂(001), with 3.8 bridging NH₂ and 3.8 bridging OH per nm²", "note": "1s of O in O3, bonded to 2 O; counted from free O3's O bonded to 2 O; its own record has a doubt; its sort is unchecked against measurements. Its energy was slow to settle, probably as electrons drifted into a level that the hole pulls down, so every functional's value may include some or all of that transfer.", "r²SCAN": -8.59, "HSE06": -8.68, "PBEsol": -8.5}], "agreement": {"margin": 0.1, "all methods": {"on_each_member's_sign": {"agree": 2, "disagree": 0}, "on_each_pair's_order": {"agree": 1, "disagree": 0}}, "HSE06 against r²SCAN": {"on_each_member's_sign": {"agree": 2, "disagree": 0}, "on_each_pair's_order": {"agree": 1, "disagree": 0}, "mean_difference": -0.03, "mean_absolute_difference_as_percent_of_the_mean_size": 0.8, "mean_absolute_difference_in_changes_between_members_as_percent_of_their_mean_size": 6.5}, "PBEsol against r²SCAN": {"on_each_member's_sign": {"agree": 2, "disagree": 0}, "on_each_pair's_order": {"agree": 1, "disagree": 0}, "mean_difference": 0.06, "mean_absolute_difference_as_percent_of_the_mean_size": 0.8, "mean_absolute_difference_in_changes_between_members_as_percent_of_their_mean_size": 3.2}}}, {"quantity": "shift from the substrate's own line, of a surface atom that the species has changed, in eV", "methods_and_checks": ["Plane-wave PAW DFT in VASP 6.6.1, as the difference of total energies with and without a core hole, corrected on a surface for the hole's periodic images. Each functional takes the same structure, which r²SCAN+rVV10 in our DFT code relaxed, mostly from a learned potential's proposal. Each element's binding energies are tied to one measured line, so the functionals' agreement on their size shows little, and it's their changes between members that test them. The runs have a frozen core, and on our test molecules r²SCAN's 2p shifts of Al, Si, P and S were on average 6 to 7% larger than all-electron PySCF's, by up to 0.6 eV, and some metals' were off by as large a share or more. A small shift whose initial- and final-state parts nearly cancel can be off by a larger one. A member with unlike atoms of an element gives the sort that its note names. Unless the quantity names an element, that atom can be of another element from one member to the next, as the one that binds comes first. Outside metals each face has its own zero, its vacuum level, so a change of binding energy between faces includes that of their potentials, and spectra wouldn't show it as it stands. Members can differ in their site and coverage, and their own records have the known errors."], "members": [{"member": "bare monoclinic HfO₂(001)", "note": "4f7/2 of surface Hf bonded to 5 O, and to O of the species; its sort is unchecked against measurements", "r²SCAN": 0.0, "HSE06": 0.03, "PBEsol": 0.02}, {"member": "fluorinated monoclinic HfO₂(001), with 7.6 bridging F per nm²", "note": "4f7/2 of surface Hf bonded to 4 O and 2 F, and to O of the species; its sort is unchecked against measurements", "r²SCAN": 0.16, "HSE06": 0.2, "PBEsol": 0.16}, {"member": "aminated monoclinic HfO₂(001), with 3.8 bridging NH₂ and 3.8 bridging OH per nm²", "note": "4f7/2 of surface Hf bonded to 5 O and N, and to O of the species; its sort is unchecked against measurements", "r²SCAN": -0.24, "HSE06": -0.22, "PBEsol": -0.23}], "agreement": {"margin": 0.1, "all methods": {"on_each_member's_sign": {"agree": 2, "disagree": 0, "too_close_to_tell": 1}, "on_each_pair's_order": {"agree": 3, "disagree": 0}}, "HSE06 against r²SCAN": {"on_each_member's_sign": {"agree": 2, "disagree": 0, "too_close_to_tell": 1}, "on_each_pair's_order": {"agree": 3, "disagree": 0}, "mean_difference": 0.03, "mean_absolute_difference_as_percent_of_the_mean_size": 22.5, "mean_absolute_difference_in_changes_between_members_as_percent_of_their_mean_size": 5.0}, "PBEsol against r²SCAN": {"on_each_member's_sign": {"agree": 2, "disagree": 0, "too_close_to_tell": 1}, "on_each_pair's_order": {"agree": 3, "disagree": 0}, "mean_difference": 0.01, "mean_absolute_difference_as_percent_of_the_mean_size": 7.5, "mean_absolute_difference_in_changes_between_members_as_percent_of_their_mean_size": 5.0}}}]}